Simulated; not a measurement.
{"formula": "Pd2MnSn", "space_group": "Fm-3m", "property": "relaxed structure and ground state", "method": {"name": "vdW-DF3-opt2", "program": "VASP 6.6.1", "in_general": "The crystal is relaxed with density functional theory in VASP, a plane-wave PAW code, using vdW-DF3-opt2, a nonlocal van der Waals functional, with spin. DFT starts from a learned potential's guess (PET-MAD or PET-OMat) where that lies near the starting structure, and from the starting structure too where the guess goes far. A few collinear magnetic orders are tried wherever a moment survives, and the relaxation keeps the starting symmetry unless such an order lowers it. All this is at 0 K, for perfectly ordered crystals, without zero-point energy, spin–orbit coupling or a Hubbard U. VASP gives the energies, forces and stresses, and our own optimiser moves the atoms and the cell, with the stress corrected for the finite cutoff.", "caveats": ["This functional's exchange is a GGA's, which makes a magnetic insulator's gap far too narrow, or closes it. In our test rev-vdW-DF2 gave NiCl₂ 1.0 eV, where HSE06 gave 4.2."]}, "notes": ["This functional's exchange is a GGA's, which makes a magnetic insulator's gap far too narrow, or closes it. In our test rev-vdW-DF2 gave NiCl₂ 1.0 eV, where HSE06 gave 4.2."], "values": {"volume_Å3_per_atom": 16.13, "density_g_per_cm3": 9.94, "formation_energy_eV_per_atom": -0.367, "band_gap_eV": 0.0, "magnetic_order": "ferromagnetic", "net_spin_moment_μB_per_formula_unit": 4.12, "largest_atomic_spin_moment_μB": 3.88}, "structure": {"cell": {"a": 6.367}, "sites": [["Pd", "8c", 0.25, 0.25, 0.25], ["Mn", "4a", 0, 0, 0], ["Sn", "4b", 0.5, 0.5, 0.5]], "relaxed_in": "vdW-DF3-opt2", "starting_structure": "a measured one from the Crystallography Open Database", "before_relaxation": {"space_group": "Fm-3m", "cell": {"a": 6.383}, "sites": [["Pd", "8c", 0.25, 0.25, 0.25], ["Mn", "4a", 0, 0, 0], ["Sn", "4b", 0.5, 0.5, 0.5]]}}, "measured": ["Measured at an unlisted temperature: a = 6.383 Å (Physica Status Solidi, Sectio A: Applied Research 3, 959, 1970; COD 1538726). The relaxed volume is 0.8% smaller."], "notes_on_the_results": {"notes": ["Relaxed Pd₂MnSn: space group Fm-3m, 4 atoms in the primitive cell, 16.13 Å³ per atom, 9.94 g/cm³", "Neighbours: Pd has 4 Mn at 2.76 Å, 4 Sn at 2.76 Å and 6 Pd at 3.18 Å. Mn has 8 Pd at 2.76 Å and 6 Sn at 3.18 Å. Sn has 8 Pd at 2.76 Å and 6 Mn at 3.18 Å.", "Formation energy: −0.367 eV per atom, from fcc Pd (space group Fm-3m, ferromagnetic in vdW-DF3-opt2, unlike the real metal), antiferromagnetic fcc Mn (space group Fm-3m, not its usual form) and white Sn (space group I4_1/amd; vdW-DF3-opt2 puts this form 13 meV per atom lower than grey Sn).", "Magnetism: ferromagnetic, with a net moment of 4.12 μB per formula unit (μ₀M = 0.744 T). The moments within atomic spheres, whose radii are about 0.4 of each atom's shortest bond and so grow with it, are Pd 0.09, Mn 3.88, Sn −0.03 μB.", "This is the lowest state found from five collinear starts. On the structure relaxed from parallel spins, rougher runs with fewer k-points give the states these energies in meV per Mn, by the share of Mn–Mn pairs that are opposed: parallel, 0; 2/3 at 4.51 Å and 1/3 at 6.37 Å, +30; 1/4 at 4.51 Å and half at 6.37 Å, +37; half at 4.51 Å and all at 6.37 Å, +41. With each relaxed and with the full k-points, the best other state of short period lies 39 meV per Mn higher. An order that turns over less often, as with two layers up and two down, or unevenly, as with one spin in four, lies closer to parallel spins, at +30 meV per Mn in the rougher runs, but isn't counted as the best other state. The list leaves out further states, from +69 up.", "Band gap (vdW-DF3-opt2): none, so it is a metal. The density of states at the Fermi level, averaged over about 0.1 eV, is 0.45 per eV per atom. Its spin polarisation is 15%, in favour of the minority spin."]}, "run_times": {"this_calculation": ["VASP, vdW-DF3-opt2 single point, 7 runs (spin-polarised): from 22 s (4 atoms, 432 k-points, light settings) to 4.0 min (8 atoms, 256 k-points, light settings) on 16 vCPUs, summing to 10 min.", "VASP, vdW-DF3-opt2 single point, 2 runs (16 atoms, 128 k-points, spin-polarised, light settings): 3.2 to 4.2 min each on 32 vCPUs.", "The learned potential PET-OMat, finite-difference Hessian to precondition DFT's relaxation, 4 runs: from 8 s to 10 s (both of those: 4 atoms) on 4 vCPUs (AMD EPYC), summing to 36 s.", "VASP, vdW-DF3-opt2 relaxation, 4 runs (spin-polarised, 3 steps): from 1.9 min (4 atoms, 7×7×7 k-mesh) to 11 min (8 atoms, 392 k-points) on 16 vCPUs, summing to 24 min.", "VASP, vdW-DF3-opt2 single point with band energies (4 atoms, 12×12×12 k-mesh, bands at 72 k-points, spin-polarised): 1.7 min on 16 vCPUs (Intel Xeon).", "Together these used 14 vCPU-hours."]}}